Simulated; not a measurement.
{"formula": "K3Na2AlF9", "space_group": "P-3m1", "property": "plasma frequency and Fermi velocity", "method": {"name": "r²SCAN", "program": "The DFT code and BoltzTraP2 26.3.1", "known_error": "In our tests on 28 metals, its plasma frequencies missed the measured ones by 13% in the median and were mostly too high, most of all in the magnets Fe and FeSn, at 1.7 and 2.6 times the measured."}, "notes": ["BoltzTraP2 interpolated the bands from 336 irreducible k-points. The sums over the Fermi surface are at 300 K, without spin–orbit coupling. The plasma frequency is Drude's, unscreened. All electrons are taken to have one mean free path λ, which isn't calculated. Correlations that make electrons heavier are left out.", "These are the figures of the magnetic order that is given, and can change much with that order.", "The remaining notes are on the crystal's structure and ground state.", "r²SCAN can give a metal moments that are too large, or that the real one lacks, and can choose the wrong order."], "caution": "Some of these results are doubtful; see the notes after them.", "values": {"plasma_frequency_eV": 0.7, "rms_fermi_velocity_1e5_m_per_s": 1.0, "resistivity_times_mean_free_path_1e-16_ohm_m2": 123, "lowest_plasma_frequency_eV": 0.02, "highest_plasma_frequency_eV": 0.85, "resistivity_times_mean_free_path_along_best_axis_1e-16_ohm_m2": 82.0, "resistivity_times_mean_free_path_along_worst_axis_1e-16_ohm_m2": null, "spin_polarisation_of_current_percent": -100}, "structure": {"cell": {"a": 5.718, "c": 7.389}, "sites": [["K", "1a", 0, 0, 0], ["K", "2d", "1/3", "2/3", 0.3292], ["Na", "2d", "1/3", "2/3", 0.8014], ["Al", "1b", 0, 0, 0.5], ["F", "3e", 0.5, 0, 0], ["F", "6i", 0.149, 0.851, 0.6413]], "relaxed_in": "r²SCAN", "starting_structure": "a calculated one from the Alexandria database"}, "ground_state": {"method": "r²SCAN", "program": "dft", "energy_above_hull_meV_per_atom": 44, "magnetic_order": "ferromagnetic", "kind_of_order_is_decided_in_this_method": false}, "notes_on_the_results": {"notes": ["The plasma frequency is 0.85 eV in the ab plane and 0.02 along c, with a root mean square of 0.70.", "The resistivity times λ is 82.0 × 10⁻¹⁶ Ω m² in the ab plane and 75000 along c, with a harmonic mean of 123. A product of over 999 isn't given as a value, since it is only rough, and the k-mesh's noise can make it far too low.", "The mean plasma frequency is 0.01 eV for the majority spin and 0.70 eV for the minority spin, which add in squares. In these sums the two spins have 0.00 and 0.26 states per eV and atom. With one relaxation time, the current's spin polarisation is 100%, in favour of the minority spin.", "A plasma frequency under 0.2 eV may be mostly the k-mesh's noise.", "The remaining notes are on the crystal's structure and ground state.", "The magnetic order is undecided, since the lowest states are too close to rank with confidence.", "The ground state's Fermi level lies about 0.2 eV below a gap of about 7.7 eV, with 1 hole between them for every 15 atoms. The crystal's carriers and moments are those of holes in its anions' p bands. A functional without exact exchange spreads such holes too far, and so can a hybrid on the same symmetric structure. A real crystal would probably trap them, on single anions or in bonds between two, and not be a magnetic metal."]}, "run_times": {"this_property": ["r²SCAN single point with band energies, 5 runs (15 atoms, 486 k-points, spin-polarised): from 29 s (bands at 320 k-points) to 77 s (bands at 336 k-points) on 16 vCPUs (Intel Xeon), summing to 4.2 min.", "BoltzTraP2, band interpolation and Boltzmann transport, 3 runs (15 atoms, 9 bands): from 3 s (55 irreducible k-points) to 4 s (336 irreducible k-points) on 4 vCPUs (Intel Xeon), summing to 11 s.", "Together these used 67 vCPU-minutes."]}}